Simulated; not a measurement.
{"material": "amorphous Al₆₆Hf₂₈Si₆ oxynitride with 18% N", "family": "amorphous high-κ oxides", "design": {"base": "Al", "second": "Si", "second_percent": 6, "third": "Hf", "third_percent": 28, "fourth": null, "fourth_percent": 0, "nitrogen": 18}, "nominal_atomic_percent": {"Al": 26.07, "Hf": 11.06, "N": 10.89, "O": 49.62, "Si": 2.37}, "method": "One cell of this glass, which learned potentials quenched from the melt and DFT then relaxed. One cell's values scatter about the glass's. Springs kept the hot anions from pairing. So fast a quench leaves more disorder than a real glass has, and the composition may really crystallise or unmix. VASP then calculated the cells in r²SCAN+rVV10 at one k-point, without spin. A cell counts as relaxed if no force is over 0.15 eV/Å. A learned potential proposes how the ions follow a strain or a field, and directions in which it slides are pinned. That can leave one cell's modulus a fifth too high. The moduli are Voigt's averages, an upper bound. Neighbours are counted within 1.32 times the cation's usual distance to its three nearest anions, and their means are over the cations. The mean bond length averages each kind of bond's median. The formation energy is from the elements' crystals and molecules, whose runs had their own cutoff and k-meshes, with no correction. The electrons' responses are plain r²SCAN's. The spectrum is of independent electrons on a finer mesh, with the empty bands raised by HSE06's shift. Tauc's line is fitted where α is 30,000 to 200,000 per cm, and no gap is given where it ends well below the cells' lowest transitions. The index is at 633 nm, from ε∞ in a finite field, with that spectrum's dispersion.", "check_against_measurements": {"summary": "Against measurements on dense films and bulk glasses of oxides and oxynitrides, this method's mean error, and its root-mean-square error in a change, were: density 1% low and 5% (45 cases); Young's modulus 18% low and 21% (29 cases); index 1% high and 3% (34 cases); dielectric constant κ 3% low and 37% (76 cases); Tauc gap 13% low and 23% (31 cases, and 1 with no value). Over amorphous materials of all sorts, they were 1% high and 2% for 50 bond lengths, and 1% high and 13% for 53 coordination numbers. No formation energy or thermal conductivity was compared.", "properties": {"density": {"bar": "met", "least_change_taken_as_resolved": "12%"}, "Young's modulus": {"bar": "missed, with an error in a change of 21% (23% among films), against a bar of 11% and 64% for predicting no change", "least_change_taken_as_resolved": "26%"}, "refractive index": {"bar": "missed, with an error in a change of 4.1% among films, against a bar of 3.5% and 19% for predicting no change", "least_change_taken_as_resolved": "7%"}, "dielectric constant κ": {"bar": "missed, with an error in a change of 37% (45% among films), against a bar of 15% and 90% for predicting no change", "least_change_taken_as_resolved": "57%"}, "Tauc gap": {"bar": "missed, with an error in a change of 23%, against a bar of 9% and 39% for predicting no change", "least_change_taken_as_resolved": "26%"}, "mean bond length": {"bar": "missed, with an error in a change of 2.7% among films, against a bar of 2% and 22% for predicting no change", "least_change_taken_as_resolved": "4%"}, "mean coordination number": {"bar": "missed, with an error in a change of 13% (15% among films), against a bar of 10% and 69% for predicting no change", "least_change_taken_as_resolved": "17%"}}}, "atoms_in_the_cell": {"Al": 25, "Hf": 11, "N": 11, "O": 49, "Si": 3}, "density_g_per_cm3": 5.491, "youngs_modulus_gpa": 183.604, "mean_coordination": 4.974, "mean_bond_length_angstrom": 1.921, "formation_energy_ev_per_atom": -2.969, "static_dielectric_constant": 13.073, "refractive_index": 1.921, "tauc_gap_ev": 4.817, "bulk_modulus_gpa": 142.983, "shear_modulus_gpa": 71.387, "electronic_dielectric_constant": 3.593, "hse06_gap_between_levels_at_gamma_ev": 4.427, "failures": [], "structure_from_the_learned_potential": {"cubic_cell_side_angstrom": 10.366, "positions_angstrom": {"Al": [[4.816, 7.362, 9.227], [8.654, 9.059, 4.133], [4.155, 4.912, 8.982], [2.089, 7.353, 7.866], [3.655, 7.369, 3.836], [0.37, 1.059, 3.589], [6.343, 6.647, 3.992], [1.97, 3.003, 0.538], [4.508, 0.935, 6.146], [7.955, 8.336, 7.202], [5.561, 10.047, 4.068], [2.931, 9.955, 2.641], [3.83, 2.19, 9.107], [9.247, 3.008, 7.462], [4.923, 8.07, 6.474], [1.676, 9.781, 10.311], [5.092, 1.695, 1.839], [1.336, 4.529, 8.296], [7.573, 0.875, 6.347], [7.904, 5.731, 1.152], [10.121, 6.058, 6.685], [2.608, 7.12, 1.0], [10.053, 0.338, 6.299], [0.15, 4.948, 1.085], [9.466, 6.472, 3.6]], "Hf": [[6.596, 8.528, 1.607], [8.079, 1.135, 2.134], [5.835, 10.262, 9.054], [8.916, 0.357, 9.555], [6.774, 5.269, 6.869], [9.323, 3.624, 4.33], [9.952, 7.514, 9.959], [4.795, 5.067, 1.597], [2.466, 3.075, 3.749], [6.836, 2.963, 9.562], [5.74, 3.109, 4.401]], "N": [[8.518, 9.582, 5.963], [4.654, 0.106, 2.533], [9.155, 5.079, 2.47], [6.604, 2.3, 2.728], [2.872, 5.419, 7.654], [7.331, 0.994, 8.265], [2.488, 8.675, 3.861], [9.073, 1.921, 6.03], [2.131, 1.243, 9.988], [6.136, 1.227, 5.344], [3.885, 6.237, 10.319]], "O": [[2.628, 4.682, 4.885], [0.911, 6.62, 0.998], [5.238, 1.563, 10.345], [0.01, 4.291, 7.13], [10.039, 2.072, 8.782], [3.524, 3.622, 10.295], [0.923, 4.099, 9.983], [2.181, 2.773, 7.967], [4.169, 3.16, 2.457], [0.801, 10.227, 5.045], [10.304, 9.744, 0.283], [1.451, 3.803, 2.02], [0.546, 6.369, 8.303], [1.158, 7.719, 6.264], [5.549, 5.116, 3.572], [10.227, 8.006, 4.067], [0.762, 2.578, 4.601], [9.159, 5.616, 10.242], [5.643, 6.012, 8.385], [5.442, 8.624, 10.266], [3.358, 6.337, 2.455], [8.828, 8.782, 8.7], [8.454, 6.605, 7.044], [8.347, 7.683, 1.005], [7.165, 9.771, 3.238], [1.567, 8.338, 9.284], [3.776, 2.142, 5.036], [7.935, 7.364, 3.774], [7.368, 10.157, 0.487], [2.631, 8.95, 1.166], [3.804, 8.037, 7.9], [0.827, 0.256, 7.671], [9.532, 2.301, 2.831], [1.929, 1.077, 2.751], [5.31, 8.036, 3.514], [4.579, 9.579, 5.577], [8.319, 2.052, 0.299], [9.49, 10.271, 3.113], [6.265, 6.969, 5.783], [7.462, 4.112, 5.199], [6.237, 8.735, 7.666], [6.319, 6.509, 1.721], [4.997, 4.503, 6.088], [3.804, 6.83, 5.536], [9.98, 5.511, 4.981], [5.094, 3.404, 8.51], [4.331, 0.832, 7.941], [7.814, 3.874, 8.054], [6.555, 4.42, 0.527]], "Si": [[1.186, 8.609, 4.844], [1.237, 1.566, 8.535], [3.537, 5.269, 6.073]]}}, "structure_relaxed_by_dft": {"cubic_cell_side_angstrom": 10.345, "positions_angstrom": {"Al": [[4.81, 7.347, 9.206], [8.639, 9.04, 4.122], [4.156, 4.898, 8.963], [2.081, 7.338, 7.854], [3.653, 7.346, 3.829], [0.372, 1.058, 3.576], [6.333, 6.636, 3.981], [1.968, 2.994, 0.544], [4.486, 0.934, 6.139], [7.934, 8.309, 7.185], [5.558, 10.046, 4.072], [2.938, 9.93, 2.627], [3.826, 2.188, 9.084], [9.236, 3.007, 7.441], [4.917, 8.056, 6.466], [1.67, 9.759, 10.292], [5.092, 1.691, 1.83], [1.325, 4.53, 8.284], [7.549, 0.875, 6.34], [7.869, 5.735, 1.137], [10.116, 6.057, 6.655], [2.6, 7.101, 1.001], [10.033, 0.333, 6.284], [0.135, 4.934, 1.082], [9.45, 6.455, 3.574]], "Hf": [[6.552, 8.52, 1.619], [8.065, 1.126, 2.125], [5.814, 10.234, 9.054], [8.896, 0.354, 9.538], [6.769, 5.254, 6.85], [9.299, 3.608, 4.32], [9.925, 7.496, 9.937], [4.778, 5.05, 1.594], [2.454, 3.07, 3.748], [6.829, 2.956, 9.538], [5.717, 3.104, 4.391]], "N": [[8.501, 9.563, 5.953], [4.668, 0.094, 2.516], [9.117, 5.063, 2.453], [6.603, 2.305, 2.725], [2.861, 5.414, 7.64], [7.318, 0.992, 8.251], [2.492, 8.662, 3.856], [9.053, 1.915, 6.008], [2.128, 1.24, 9.97], [6.117, 1.226, 5.329], [3.868, 6.221, 10.293]], "O": [[2.611, 4.686, 4.87], [0.904, 6.605, 1.004], [5.227, 1.562, 10.323], [0.019, 4.285, 7.102], [10.023, 2.06, 8.752], [3.528, 3.612, 10.29], [0.925, 4.093, 9.965], [2.195, 2.773, 7.959], [4.169, 3.145, 2.47], [0.799, 10.207, 5.029], [10.281, 9.728, 0.287], [1.446, 3.806, 2.022], [0.544, 6.349, 8.292], [1.147, 7.684, 6.247], [5.521, 5.111, 3.574], [10.209, 7.985, 4.048], [0.756, 2.571, 4.597], [9.13, 5.598, 10.212], [5.641, 5.995, 8.374], [5.407, 8.605, 10.263], [3.347, 6.317, 2.453], [8.81, 8.756, 8.678], [8.444, 6.585, 7.014], [8.309, 7.667, 0.986], [7.156, 9.761, 3.249], [1.553, 8.321, 9.263], [3.753, 2.14, 5.039], [7.922, 7.353, 3.762], [7.339, 10.138, 0.483], [2.634, 8.925, 1.158], [3.79, 8.019, 7.887], [0.847, 0.251, 7.641], [9.52, 2.296, 2.816], [1.935, 1.075, 2.737], [5.299, 8.023, 3.506], [4.586, 9.561, 5.573], [8.31, 2.056, 0.29], [9.48, 10.243, 3.098], [6.261, 6.97, 5.775], [7.44, 4.097, 5.19], [6.223, 8.702, 7.675], [6.295, 6.501, 1.736], [4.982, 4.495, 6.08], [3.804, 6.819, 5.528], [9.965, 5.491, 4.955], [5.086, 3.395, 8.484], [4.321, 0.827, 7.929], [7.804, 3.864, 8.03], [6.523, 4.428, 0.515]], "Si": [[1.187, 8.59, 4.826], [1.25, 1.559, 8.513], [3.523, 5.259, 6.064]]}}, "run_times": ["melt and quench on the learned potential PET-MAD-S 1.6 (with VASP's single points, to correct its pressure), 6 runs (99 to 101 atoms): 5,499 to 7,587 s each on 4 vCPUs (AMD EPYC).", "r²SCAN+rVV10 relaxation in VASP, 6 runs (99 to 101 atoms): 293 to 428 s each on 16 vCPUs (AMD EPYC, Intel Xeon).", "r²SCAN response to a field in VASP, 4 runs (99 to 101 atoms): 444 to 823 s each on 16 vCPUs (AMD EPYC, Intel Xeon).", "r²SCAN+rVV10 force constants in VASP, 4 runs (99 to 101 atoms): 504 to 853 s each on 16 vCPUs (AMD EPYC, Intel Xeon).", "r²SCAN+rVV10 elastic constants in VASP, 6 runs (99 to 101 atoms): 667 to 1,095 s each on 16 vCPUs (AMD EPYC, Intel Xeon).", "HSE06 levels in VASP, 4 runs (99 to 101 atoms): 128 to 161 s each on 16 vCPUs (AMD EPYC).", "r²SCAN optical spectrum in VASP, 4 runs (99 to 101 atoms): 448 to 863 s each on 16 vCPUs (AMD EPYC, Intel Xeon)."]}